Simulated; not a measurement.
{"material": "amorphous SiO₂/largely crystalline HfO₂ with an oxide layer of 50% Ba and 50% Te", "family": "dipole layers between amorphous silica and largely crystalline hafnia", "design": {"dopant": "Te", "codopant": "Ba", "share": 50}, "added_cations_1e14_per_cm2": {"Ba": 3.63, "Te": 3.63}, "method": "Learned potentials made this structure. NEP89 quenched the two films, and PET-MAD relaxed them, and then, with every mass set to 25 u, melted the middle of the stack at 5000 K, held it at 3200 K for 4.5 ps, cooled it to 1400 K in 9 ps and then to 100 K, and relaxed it. r²SCAN at 500 eV (PAW, Γ point, dipole correction) then relaxed it for up to 12 steps, towards 0.12 eV/Å. Atoms tagged 0 stayed where the potentials put them, and those tagged 2 moved as one body. The undoped stacks' and crystalline oxides' values were calculated beforehand in the DFT code, with the same PAW files. A threshold shift is the vacuum step of a blank, which is the same stack with a layer of HfO₂, less this stack's.", "check_against_measurements": "This method missed its check: for six elements, differences between mean shifts were 0.32 V off, where 0.25 was allowed and predicting no change gives 0.44. That supports a large change's direction, and not its size. The other quantities are unchecked. No measured shift was compared for Ba. No measured shift was compared for Te.", "limits": "There is no silicon channel, gate metal or fixed charge, and the layer was put at the interface by hand. The potentials have no explicit long-range electrostatics. PET-MAD's energies favour large dipoles more than r²SCAN's do, so it probably exaggerates differences between layers. The slab's free faces can set its gap. The melt's height is fixed by an assumed volume for each oxide, which the added thickness mostly repeats.", "note": "This is one small glass. Its step scatters from glass to glass by 0.6 to 1.2 V, depending on the layer, so only the mean of many is a prediction. A state's shares are as the DFT code divides it among the atoms, and another division would give other shares.", "zero_of_the_shifts": "The blank only adds HfO₂ to HfO₂, which should shift nothing, yet its vacuum step lies 0.26 ± 0.05 V from that of the stack with no layer, for an unknown cause. So the zero of these shifts is unsure by about that much, and those from the blank were mostly more negative than the measured ones.", "threshold_shift_of_all_cells_V": {"mean": -1.042, "standard_error": 0.08, "cells": 127, "mean_from_the_stack_with_no_layer": -0.766}, "r2SCAN": {"vacuum_step_hafnia_less_silica_eV": -1.069, "slab_gap_eV": 2.814, "highest_filled_state_shares": {"O": 0.95, "Si": 0.0, "Hf": 0.05, "Ba": 0.0, "Te": 0.0}, "lowest_empty_state_shares": {"O": 0.43, "Si": 0.02, "Hf": 0.0, "Ba": 0.06, "Te": 0.49}, "threshold_shift_V": -0.27, "largest_force_left_eV_per_angstrom": 0.068, "dopants": {"Ba": {"effective_coordination_number": 4.97, "oxygen_bond_angstrom": 2.674, "share_of_its_oxygens_on_Si": 0.5, "share_of_its_oxygens_on_Hf": 0.38}, "Te": {"effective_coordination_number": 3.17, "oxygen_bond_angstrom": 1.901, "share_of_its_oxygens_on_Si": 0.38, "share_of_its_oxygens_on_Hf": 0.46}}, "Si_O_Si_bridges": 44, "oxygens_on_one_Si": 9, "O_O_bonds": 0}, "structure_from_the_learned_potentials": {"cell_angstrom": [10.5, 10.5, 30.0], "elements": "O Si O O O O Si O O O Si O O O Si O O Si O Si O Si O O O Si O Si Si O Si Si O O O O Si O O O O O Si O O O O O Si Si Si Si O O O O O O O O Si O O Si Si Si O O Si O Si O Hf O O O Hf Hf Hf O O O Hf Hf O O O Hf Hf O O Hf O O O O Hf O O Hf Hf Hf O O O O O O Hf O Hf O O O O O Hf O Hf Hf O Hf O Hf O O O O O O Hf O Hf O O O O O Hf Hf O O O O Ba Ba O Ba O Te O O Te O Ba O O Te O O O Te O O", "tags": "10101111011001011011101010001011110111000010000100101010010000010110110022222221112212211212111112211222112221112121212121212121221122121211121111111111111111111111", "positions_angstrom": [[5.511, 2.334, 10.35], [9.276, 6.598, 8.815], [1.955, 9.372, 10.704], [2.996, 5.014, 5.098], [1.056, 1.124, 10.424], [8.493, 8.506, 11.582], [9.44, 7.182, 11.628], [9.924, 0.61, 15.356], [1.563, 6.036, 6.829], [8.948, 6.274, 10.37], [9.299, 2.741, 11.956], [9.256, 2.443, 7.382], [2.486, 1.594, 8.822], [6.694, 10.427, 10.92], [8.118, 1.306, 7.272], [9.751, 1.503, 12.921], [3.287, 7.015, 10.705], [5.619, 5.34, 8.369], [2.707, 3.354, 10.514], [2.502, 0.25, 9.943], [5.364, 4.356, 14.552], [3.418, 9.474, 7.352], [0.619, 9.786, 13.465], [8.483, 7.932, 8.297], [3.552, 0.926, 11.097], [4.455, 5.193, 5.801], [5.246, 6.572, 5.438], [1.819, 4.564, 6.165], [4.014, 2.503, 11.014], [4.248, 5.209, 7.459], [9.013, 5.122, 13.968], [1.189, 2.733, 10.022], [0.567, 7.364, 11.556], [9.212, 6.475, 13.079], [0.328, 7.123, 8.761], [5.857, 7.875, 11.104], [0.3, 0.866, 13.961], [10.071, 4.728, 15.075], [0.644, 3.569, 8.67], [4.739, 2.2, 7.515], [10.146, 8.079, 6.387], [4.772, 8.794, 6.776], [6.919, 9.001, 11.732], [6.522, 4.073, 7.85], [7.016, 1.912, 6.238], [3.622, 9.763, 8.955], [6.17, 6.789, 7.897], [8.069, 2.212, 11.042], [5.922, 2.996, 6.759], [5.887, 7.631, 6.523], [6.891, 1.422, 10.243], [8.675, 8.676, 6.871], [8.671, 3.909, 12.945], [8.685, 10.321, 6.92], [0.052, 3.33, 11.129], [0.257, 4.085, 6.062], [2.465, 3.141, 6.687], [6.565, 9.197, 13.284], [2.119, 8.528, 7.205], [7.323, 1.287, 8.686], [10.026, 3.853, 7.516], [3.101, 0.407, 6.619], [5.366, 3.873, 5.499], [4.848, 6.598, 11.026], [0.922, 7.451, 7.268], [4.234, 4.547, 13.287], [4.921, 5.767, 12.429], [9.201, 5.213, 7.916], [2.082, 7.924, 11.316], [5.329, 5.48, 9.941], [3.167, 1.871, 7.367], [7.318, 8.254, 6.033], [9.737, 2.361, 23.372], [8.382, 9.365, 24.833], [3.132, 5.861, 24.843], [8.382, 5.861, 24.834], [9.75, 5.86, 23.366], [7.081, 4.109, 24.472], [9.75, 9.362, 23.364], [1.4, 7.541, 19.222], [5.757, 0.744, 15.255], [6.687, 7.608, 19.157], [1.835, 7.611, 24.473], [7.087, 7.612, 24.464], [1.406, 4.194, 19.15], [8.324, 0.625, 22.882], [5.932, 2.363, 24.901], [0.179, 2.407, 19.543], [8.046, 7.593, 20.747], [3.074, 4.104, 22.892], [6.652, 0.626, 19.342], [1.828, 0.613, 24.48], [10.5, 2.209, 17.408], [4.224, 9.389, 21.173], [6.921, 5.849, 20.959], [4.206, 7.577, 19.248], [5.539, 9.31, 19.516], [0.68, 2.361, 24.902], [5.603, 4.109, 23.088], [5.514, 2.391, 19.604], [2.845, 4.116, 20.728], [4.498, 5.862, 23.37], [0.354, 4.109, 23.09], [5.942, 5.866, 24.892], [5.604, 2.237, 17.479], [2.704, 9.163, 15.364], [3.086, 7.614, 22.888], [5.602, 0.615, 23.088], [4.486, 2.363, 23.379], [1.718, 2.314, 20.863], [2.846, 0.59, 20.713], [4.243, 5.858, 21.18], [5.943, 9.36, 24.894], [4.208, 2.339, 21.213], [5.613, 7.613, 23.076], [9.465, 0.648, 19.424], [7.081, 0.614, 24.471], [9.4, 4.151, 19.183], [4.497, 9.363, 23.372], [0.142, 9.26, 19.531], [3.124, 2.364, 24.861], [2.849, 7.614, 20.73], [8.325, 4.102, 22.884], [8.071, 4.116, 20.776], [0.691, 5.865, 24.897], [1.699, 9.402, 20.893], [3.131, 9.364, 24.844], [6.962, 2.403, 21.069], [0.354, 0.616, 23.089], [3.073, 0.625, 22.893], [5.492, 5.869, 19.474], [1.71, 5.852, 21.082], [1.829, 4.108, 24.479], [8.374, 2.363, 24.852], [9.472, 5.823, 21.243], [0.364, 7.612, 23.079], [6.954, 9.316, 21.017], [8.337, 7.614, 22.879], [8.043, 0.606, 20.806], [0.264, 5.873, 19.681], [9.464, 9.293, 21.215], [0.69, 9.359, 24.895], [4.206, 4.132, 19.259], [5.868, 5.583, 17.072], [7.71, 9.566, 15.565], [7.996, 3.472, 16.951], [9.491, 2.472, 21.223], [1.768, 3.832, 15.81], [6.728, 4.075, 19.174], [1.459, 8.294, 14.348], [4.157, 0.637, 19.17], [2.674, 8.093, 12.884], [0.82, 0.532, 16.91], [7.721, 5.538, 15.013], [4.177, 10.481, 13.385], [1.408, 0.57, 18.949], [1.632, 1.642, 14.346], [5.876, 6.036, 15.296], [5.6, 9.641, 17.385], [10.303, 9.526, 17.424], [9.428, 7.526, 19.265], [4.691, 0.72, 16.822], [4.312, 3.096, 12.526], [2.896, 4.996, 13.975]]}, "structure_after_r2SCAN": {"cell_angstrom": [10.5, 10.5, 30.0], "elements": "O Si O O O O Si O O O Si O O O Si O O Si O Si O Si O O O Si O Si Si O Si Si O O O O Si O O O O O Si O O O O O Si Si Si Si O O O O O O O O Si O O Si Si Si O O Si O Si O Hf O O O Hf Hf Hf O O O Hf Hf O O O Hf Hf O O Hf O O O O Hf O O Hf Hf Hf O O O O O O Hf O Hf O O O O O Hf O Hf Hf O Hf O Hf O O O O O O Hf O Hf O O O O O Hf Hf O O O O Ba Ba O Ba O Te O O Te O Ba O O Te O O O Te O O", "tags": "10101111011001011011101010001011110111000010000100101010010000010110110022222221112212211212111112211222112221112121212121212121221122121211121111111111111111111111", "positions_angstrom": [[5.474, 2.282, 10.363], [9.276, 6.598, 8.815], [1.885, 9.324, 10.635], [2.996, 5.014, 5.098], [1.018, 1.073, 10.362], [8.412, 8.463, 11.579], [9.357, 7.143, 11.633], [10.011, 0.76, 15.389], [1.563, 6.036, 6.829], [8.912, 6.248, 10.352], [9.293, 2.616, 11.92], [9.256, 2.443, 7.382], [2.486, 1.594, 8.822], [6.641, 10.375, 10.867], [8.118, 1.306, 7.272], [9.717, 1.355, 12.876], [3.207, 6.982, 10.689], [5.619, 5.34, 8.369], [2.678, 3.318, 10.523], [2.478, 0.219, 9.935], [4.752, 4.511, 14.703], [3.418, 9.474, 7.352], [0.325, 9.56, 13.64], [8.483, 7.932, 8.297], [3.503, 0.887, 11.119], [4.455, 5.193, 5.801], [5.246, 6.572, 5.438], [1.819, 4.564, 6.165], [3.98, 2.463, 11.031], [4.248, 5.209, 7.459], [8.878, 5.023, 13.91], [1.18, 2.691, 9.997], [0.483, 7.342, 11.582], [9.077, 6.405, 13.064], [0.328, 7.123, 8.761], [5.782, 7.849, 11.064], [0.279, 0.731, 13.919], [9.897, 4.744, 15.098], [0.644, 3.569, 8.67], [4.739, 2.2, 7.515], [10.146, 8.079, 6.387], [4.772, 8.794, 6.776], [6.838, 8.966, 11.697], [6.522, 4.073, 7.85], [7.016, 1.912, 6.238], [3.622, 9.763, 8.955], [6.17, 6.789, 7.897], [8.038, 2.125, 11.035], [5.922, 2.996, 6.759], [5.887, 7.631, 6.523], [6.85, 1.374, 10.231], [8.675, 8.676, 6.871], [8.698, 3.784, 12.903], [8.685, 10.321, 6.92], [0.034, 3.237, 11.108], [0.257, 4.085, 6.062], [2.465, 3.141, 6.687], [6.475, 9.166, 13.241], [2.119, 8.528, 7.205], [7.323, 1.287, 8.686], [10.026, 3.853, 7.516], [3.101, 0.407, 6.619], [5.366, 3.873, 5.499], [4.771, 6.585, 11.006], [0.922, 7.451, 7.268], [3.973, 4.602, 13.177], [4.828, 5.786, 12.435], [9.201, 5.213, 7.916], [1.998, 7.898, 11.295], [5.282, 5.464, 9.934], [3.167, 1.871, 7.367], [7.318, 8.254, 6.033], [9.941, 2.29, 23.368], [8.586, 9.294, 24.829], [3.335, 5.79, 24.839], [8.585, 5.79, 24.83], [9.954, 5.789, 23.362], [7.284, 4.037, 24.468], [9.953, 9.291, 23.36], [1.619, 7.468, 19.204], [5.812, 0.727, 15.22], [6.9, 7.527, 19.147], [2.039, 7.54, 24.469], [7.29, 7.54, 24.46], [1.621, 4.124, 19.189], [8.527, 0.554, 22.878], [6.136, 2.292, 24.897], [0.393, 2.355, 19.551], [8.256, 7.52, 20.742], [3.277, 4.032, 22.888], [6.869, 0.553, 19.344], [2.031, 0.542, 24.476], [10.708, 2.203, 17.424], [4.432, 9.323, 21.158], [7.122, 5.782, 20.965], [4.412, 7.512, 19.242], [5.759, 9.233, 19.501], [0.883, 2.29, 24.898], [5.806, 4.038, 23.084], [5.733, 2.327, 19.61], [3.053, 4.045, 20.736], [4.701, 5.79, 23.366], [0.558, 4.038, 23.086], [6.146, 5.795, 24.888], [5.834, 2.155, 17.479], [2.615, 9.023, 15.362], [3.29, 7.542, 22.884], [5.805, 0.544, 23.084], [4.689, 2.292, 23.375], [1.928, 2.226, 20.862], [3.066, 0.521, 20.712], [4.44, 5.797, 21.174], [6.147, 9.289, 24.89], [4.419, 2.258, 21.21], [5.816, 7.542, 23.072], [9.689, 0.579, 19.42], [7.284, 0.543, 24.467], [9.614, 4.09, 19.184], [4.701, 9.292, 23.368], [0.347, 9.188, 19.505], [3.327, 2.293, 24.857], [3.056, 7.553, 20.72], [8.528, 4.031, 22.88], [8.281, 4.056, 20.776], [0.894, 5.794, 24.893], [1.898, 9.35, 20.858], [3.335, 9.293, 24.84], [7.173, 2.338, 21.062], [0.557, 0.544, 23.085], [3.276, 0.554, 22.889], [5.692, 5.799, 19.488], [1.917, 5.795, 21.092], [2.033, 4.037, 24.475], [8.578, 2.292, 24.848], [9.677, 5.758, 21.238], [0.568, 7.541, 23.075], [7.159, 9.239, 21.007], [8.541, 7.542, 22.875], [8.26, 0.532, 20.801], [0.486, 5.804, 19.69], [9.673, 9.225, 21.198], [0.893, 9.288, 24.891], [4.425, 4.052, 19.285], [5.949, 5.511, 17.063], [7.81, 9.663, 15.353], [8.188, 3.453, 16.97], [9.698, 2.403, 21.217], [1.654, 3.701, 15.437], [6.939, 4.02, 19.168], [1.398, 8.133, 14.354], [4.372, 0.574, 19.154], [2.574, 8.137, 12.856], [0.987, 0.518, 16.913], [7.421, 5.186, 14.753], [4.098, 10.47, 13.456], [1.624, 0.515, 18.882], [1.71, 1.408, 14.059], [5.79, 5.981, 15.314], [5.791, 9.597, 17.354], [10.509, 9.489, 17.381], [9.645, 7.457, 19.262], [4.861, 0.676, 16.855], [4.274, 3.122, 12.521], [2.486, 4.979, 13.51]]}, "run_times": ["melt and quench of 2 cells with the learned potential PET-MAD, 64 runs (164 atoms): 2,436 to 5,922 s each on 4 vCPUs (AMD EPYC, Intel Xeon).", "r²SCAN relaxation, 127 runs (164 atoms): 134 to 1,048 s each on 16 vCPUs (AMD EPYC, Intel Xeon).", "HSE06 single point, 4 runs (164 atoms): 400 to 877 s each on 16 vCPUs (AMD EPYC, Intel Xeon)."]}